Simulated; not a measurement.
{"formula": "AsP3", "space_group": "Cm", "property": "effective masses", "method": {"name": "r²SCAN+rVV10 without spin–orbit coupling or phonons, as the bare bands' conductivity masses, averaged over each edge's carriers at 300 K", "program": "The DFT code and BoltzTraP2 26.3.1"}, "notes": ["The layers lie in the bc plane.", "A carrier's mass is the harmonic mean over directions.", "The distance to the next band is the least at one k-point, among the states within 0.1 eV of the edge.", "Coordinates of k are in the reciprocal axes of the conventional cell."], "caution": "Some of these results are doubtful; see the notes after them.", "structure": {"cell": {"a": 10.968, "b": 3.35, "c": 5.803, "beta": 121.93}, "sites": [["As", "2a", 0, 0, 0], ["P", "2a", 0.1423, 0, 0.8021], ["P", "2a", 0.5143, 0, 0.5098], ["P", "2a", 0.6437, 0, 0.3128]], "relaxed_in": "r²SCAN+rVV10", "starting_structure": "a calculated one from the Alexandria database"}, "values": {"electron_mass_mₑ": 0.27, "electron_masses_by_direction_mₑ": {"along b": 0.2, "at 2° from c": 0.23, "at 2° from the normal to the bc plane": 0.54}, "electron_mass_within_layers_mₑ": 0.22, "electron_density_of_states_mass_mₑ": 0.94, "effective_density_of_conduction_states_at_300_K_per_cm3": 2.3e+19, "conduction_bottom_at": "near k = (0.52, 0, 0.26)", "distance_to_the_next_conduction_band_eV": 1.2, "hole_mass_mₑ": 0.51, "hole_masses_by_direction_mₑ": {"normal to the bc plane": 0.19, "along c": 2.8, "along b": 2.9}, "hole_mass_within_layers_mₑ": 2.9, "hole_density_of_states_mass_mₑ": 1.4, "effective_density_of_valence_states_at_300_K_per_cm3": 4e+19, "valence_top_at": "zone-boundary point k = (1, 0, 0)", "distance_to_the_next_valence_band_eV": 1.38}, "ground_state": {"method": "r²SCAN+rVV10", "program": "dft", "energy_above_hull_meV_per_atom": 61, "magnetic_order": "none"}, "notes_on_the_results": {"notes": ["The gap of these bands, 0.14 eV, is well under HSE06's with spin–orbit coupling, 0.55, so a light band's mass is probably too light.", "The remaining notes are on the crystal's structure and ground state.", "In r²SCAN+rVV10, a gap as narrow as this crystal's is often half the real one, or less."], "on_the_method": {"known_error": "These bands' gap is far from HSE06's, which our tests don't cover, and a light band's mass can then be off by a factor of two or more."}}, "run_times": {"this_property": ["r²SCAN+rVV10 single point with band energies, 6 runs (4 atoms, 270 k-points): from 19 s (bands at 153 k-points) to 35 s (bands at 320 k-points) on 4 vCPUs, summing to 2.6 min.", "BoltzTraP2, band interpolation and Boltzmann transport (4 atoms, 2 bands, 661 irreducible k-points): 9 s on 4 vCPUs (Intel Xeon).", "Together these used 11 vCPU-minutes."]}}